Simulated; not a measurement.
{"formula": "MnAuBr6", "space_group": "C2/m", "property": "magnetic ground state among collinear orders", "method": {"name": "r²SCAN+U+rVV10 (U = 1.7 eV on Mn)", "program": "dft", "known_error": "On oxides and halides with a U in our tests, it told rightly whether a magnet has a net moment or is an antiferromagnet in 158 of 184, missed measured ordered moments by 0.3 μB on average, and gave an order to 10 of 11 that really have none. Its competing phases and elements may have used any of our builds. Put on one zero, their energies agreed within 0.13 meV per atom in nine of ten, but about one magnetic run in fifty ended in another state."}, "notes": ["The moments are spins alone, and a site's is that within a sphere whose radius is about 0.4 of its atom's shortest bond.", "A label such as Br1 counts that element's sites, in the structure's order.", "The values with spin–orbit coupling rest on a further run, with no atom moved and the spins started along c. All the others leave it out.", "In our tests on five chlorides and bromides, the gap in r²SCAN with a U was up to 1.5 eV too narrow."], "caution": "Some of these results are doubtful; see the notes after them.", "structure": {"cell": {"a": 8.202, "b": 8.302, "c": 7.197, "beta": 101.52}, "sites": [["Mn", "2a", 0, 0, 0], ["Au", "2c", 0, 0, 0.5], ["Br", "4i", 0.2878, 0, 0.9671], ["Br", "8j", 0.0754, 0.2085, 0.289]], "relaxed_in": "r²SCAN+U+rVV10 (U = 1.7 eV on Mn)", "starting_structure": "a calculated one from the Alexandria database"}, "values": {"magnetic_order": "antiferromagnetic", "kind_of_order_is_decided_in_this_method": true, "net_moment_μB_per_formula_unit": 0.0, "site_moments_μB": {"Mn": [4.0, -4.0], "Br1": [0.07, -0.07]}, "with_spin_orbit": {"sizes_of_spin_moments_μB": {"Mn": 4.0}}, "without_it_on_the_same_k_points": {"sizes_of_spin_moments_μB": {"Mn": 4.0}}, "list_of_orders": [{"order": "the ground state's order (spins opposed in half of the Mn–Mn pairs at 5.84 Å and all at 7.19 Å)", "energy_meV_per_magnetic_atom": -2.9}, {"order": "spins opposed in half of the Mn–Mn pairs at 5.84 Å and none at 7.19 Å", "energy_meV_per_magnetic_atom": -2.0}, {"order": "parallel spins", "energy_meV_per_magnetic_atom": 0}, {"order": "spins opposed in none of the Mn–Mn pairs at 5.84 Å and all at 7.19 Å", "energy_meV_per_magnetic_atom": 0.2}, {"order": "spins opposed in all of the Mn–Mn pairs at 5.84 Å and all at 7.19 Å", "energy_meV_per_magnetic_atom": 0.4}]}, "ground_state": {"method": "r²SCAN+U+rVV10", "program": "dft", "energy_above_hull_meV_per_atom": 68}, "notes_on_the_results": {"notes": ["By their coarse meshes of k-points, the list's energies can be several meV off.", "Spins are opposed in half of the Mn–Mn pairs at 5.84 Å and in all at 7.20 Å. The spins form alternating (1 1 −1) layers, 4.8 Å apart.", "This is the lowest state found from ten collinear starts. The list's distances and energies, per Mn, are from rougher runs with fewer k-points, on the structure relaxed from parallel spins. With the two compared states relaxed and with the full k-points, this state lies 3.0 meV per Mn below parallel spins. The list leaves out further states, from +1.9 up.", "The electrons with a U may settle in several states, and this is the lowest that a search found in this cell."]}}